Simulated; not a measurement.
{"formula": "NpSnF6", "space_group": "Fm-3m", "property": "effective masses", "method": {"name": "r²SCAN without spin–orbit coupling or phonons, as the bare bands' conductivity masses, averaged over each edge's carriers at 300 K", "program": "The DFT code and BoltzTraP2 26.3.1"}, "notes": ["The distance to the next band is the least at one k-point, among the states within 0.1 eV of the edge.", "The masses are averaged over magnetic domains.", "The moments are held in their order, which a real crystal may have lost at 300 K. Another order, even of nearly the same energy, can halve or double a heavy mass.", "Values are capped at 50 mₑ. A heavier mass is only rough, and the interpolation's noise can make it far too light.", "In reality an actinide's 5f bands are much changed by spin–orbit coupling and by correlation, which are left out, so the figures for any edge that is made of them are only a rough guide.", "The remaining notes are on the crystal's structure and ground state.", "A partly filled 5f shell has several states in r²SCAN, and a calculation can end in one that is up to 0.1 eV per atom above the lowest, with another gap and another ranking of the magnetic orders.", "The ground state's moments on neptunium are the spins alone, without the orbital moments that spin–orbit coupling brings. The real moments on neptunium, and their order, may be quite different, or they may vanish.", "r²SCAN puts the filled 5f levels of neptunium too high and the empty ones too low, so the real gap may be much wider than r²SCAN's, as it was by 1.5 to 2 eV in our tests of three dioxides.", "With spin–orbit coupling a gap in r²SCAN is usually too narrow, so it needn't be nearer the real one than the gap without.", "r²SCAN can choose the wrong magnetic order, or give one to a crystal that really has none."], "caution": "Some of these results are doubtful; see the notes after them.", "structure": {"cell": {"a": 9.109}, "sites": [["Np", "4a", 0, 0, 0], ["Sn", "4b", 0.5, 0.5, 0.5], ["F", "24e", 0.239, 0, 0]], "relaxed_in": "r²SCAN", "starting_structure": "a calculated one from the Alexandria database"}, "values": {"electron_mass_mₑ": "over 50", "electron_density_of_states_mass_mₑ": 31, "effective_density_of_conduction_states_at_300_K_per_cm3": 4.4e+21, "distance_to_the_next_conduction_band_of_its_spin_eV": 0.12, "hole_mass_mₑ": "over 50", "hole_density_of_states_mass_mₑ": "over 50", "distance_to_the_next_valence_band_of_its_spin_eV": 0.0}, "ground_state": {"method": "r²SCAN", "program": "dft", "energy_above_hull_meV_per_atom": 113, "magnetic_order": "antiferromagnetic"}, "notes_on_the_results": {"notes": ["Electrons: 2100 mₑ in all directions. Their density-of-states mass, with all bands and valleys, is 31.2 mₑ. At the edge's own wavevector, the next band of its spin lies 0.21 eV higher. Among the states within 0.1 eV of the edge, that vertical distance falls to about 0.12 eV.", "Holes: 780 mₑ in all directions. Their density-of-states mass, with all bands and valleys, is 52 mₑ. At the edge's own wavevector, the next band of its spin lies 0.01 eV lower. Among the states within 0.1 eV of the edge, that vertical distance falls to zero.", "The gap of these bands, 2.10 eV, is well under HSE06's, 3.76, so their edges may be other states than the real ones, or have other shapes.", "The magnetic cell is twice as large as the crystal's primitive cell. That folds the bands, so the next band can be the same one, brought from another wavevector.", "A check of the slopes at some points suggests that the interpolation makes the holes about 10% too heavy."], "on_the_method": {"known_error": "We have no test on magnets or on bands as narrow as its electrons' and holes', whose masses depend strongly on the functional, and whose real carriers often hop as small polarons."}}, "run_times": {"this_property": ["r²SCAN single point with band energies, 5 runs (16 atoms, 108 k-points, spin-polarised): from 12 s (bands at 28 k-points) to 2.8 min (bands at 320 k-points) on 16 vCPUs, summing to 4.9 min.", "BoltzTraP2, band interpolation and Boltzmann transport (16 atoms, 16 bands, 28 irreducible k-points): 7 s on 4 vCPUs (AMD EPYC).", "Together these used 78 vCPU-minutes."]}}